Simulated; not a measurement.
{"formula": "K2TiTeSe2", "space_group": "Cmcm", "property": "Bader charges", "method": {"name": "r²SCAN+rVV10, with Bader's analysis of the density", "program": "our DFT code", "known_error": "In our tests on over 100 crystals, our DFT code's and VASP's mean charges of an element differed by 0.01 e in the median, and by about 0.3 e at most, in perchlorates, where our DFT code's match a calculation with all the electrons."}, "notes": ["A Bader charge is not an oxidation state: in a salt it's usually smaller, and in an alloy it also counts how the atoms share the space.", "Our own script averages the atoms' charges, and gives any maximum of the density on a bond between two like atoms of a non-metal or metalloid to those atoms.", "The values leave out spin–orbit coupling.", "The remaining notes are on the crystal's structure and ground state.", "Without spin–orbit coupling, a narrow gap in r²SCAN+rVV10 of a compound of Sb, Te, Hg or Tl can be too wide as well as too narrow."], "values": {"mean_charges_e": {"K": 0.82, "Ti": 1.65, "Te": -1.07, "Se": -1.11}, "mean_basin_volumes_Å3": {"K": 22.6, "Ti": 10.8, "Te": 55.9, "Se": 36.4}}, "structure": {"cell": {"a": 11.801, "b": 9.223, "c": 6.783}, "sites": [["K", "8g", 0.1634, 0.1842, 0.25], ["Ti", "4c", 0, 0.5761, 0.25], ["Te", "4c", 0, 0.855, 0.25], ["Se", "8e", 0.3542, 0, 0]], "relaxed_in": "r²SCAN+rVV10", "starting_structure": "a calculated one from the Open Quantum Materials Database"}, "ground_state": {"method": "r²SCAN+rVV10", "program": "our DFT code", "energy_above_hull_meV_per_atom": 0, "magnetic_order": "none"}, "notes_on_the_results": {"notes": ["The remaining notes are on the crystal's structure and ground state.", "The crystal's relaxation began in space group C2/c with 12 atoms in the primitive cell, and ended within 0.03 Å of the higher symmetry of space group Cmcm."]}, "run_times": {"this_property": ["Our DFT code, r²SCAN+rVV10 single point with Bader charges (12 atoms, 96 k-points): 8 s on 16 vCPUs (AMD EPYC)."]}}